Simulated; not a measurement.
{"material": "Ge/Si₀.₉₃₇₅Sn₀.₀₆₂₅ on Si₀.₄₀₆₂₅Ge₀.₅₉₃₇₅(001)", "family": "junctions of silicon, germanium and tin", "design": {"substrate": "Si0.40625Ge0.59375", "face": "001", "first": "Ge", "second": "Si0.9375Sn0.0625"}, "junction": "Ge/Si₀.₉₃₇₅Sn₀.₀₆₂₅ on Si₀.₄₀₆₂₅Ge₀.₅₉₃₇₅(001)", "substrate": "Si0.40625Ge0.59375", "face": "001", "method": "VASP. Each layer is strained to the substrate's lattice and relaxed in r²SCAN+rVV10. Its band edges are HSE06's, plus the shift that spin–orbit coupling gives the valence edge in r²SCAN. A superlattice of the two, relaxed in r²SCAN, lines them up. An alloy's conduction edge is the centre of its lowest unfolded valley. Its valence edge comes from the centre of its cell's three top levels, split again by the standard three-band formula, with its parents' calculated splitting under this strain and the cell's own strength of spin–orbit coupling.", "check_against_measurements": {"summary": "Against 19 measured junctions on (001), the barrier for holes missed by 0.10 eV on average, which passed narrowly. Most were measured by only one laboratory each, 17 have pure silicon as one side, and only three differ in tin, by up to 10%. The four barriers for electrons all join silicon to alloys with at most 35% germanium, so those in germanium-rich or tin alloys are unchecked, as are junctions of germanium with its tin alloys, the (110) face and the gaps.", "properties": {"barrier for holes": {"bar": "met", "least_change_taken_as_resolved": "0.2 eV"}, "barrier for electrons": {"bar": "missed, with only four measured junctions against the six needed, though those were 0.05 eV off on average", "least_change_taken_as_resolved": "0.2 eV"}}}, "limits": "The atoms are at rest and the interfaces abrupt. Each layer is taken as coherent and uniform, whether or not it could be grown so. This method's gaps are mostly too small, by up to about 0.3 eV in cubic III–V compounds, 0.5 in cubic II–VI ones and 0.9 in ZnO, so it can close a narrow gap that is really open. Against the centre of the top levels in cells of 256 atoms, in r²SCAN without spin–orbit coupling, an alloy's valence edge was mostly within 0.04 eV, but up to 0.12 too low in alloys of very unlike anions, whose highest, partly localised level lay up to 0.18 above it. The small cell also mixes the valleys, so the conduction edge can lie 0.3 eV above the cell's lowest level, and is then uncertain by about 0.1.", "definition": "A barrier is the step in energy that a carrier meets in passing from the first layer into the second, as the mean of the superlattice's two interfaces. For electrons it is the second layer's conduction edge less the first's, and for holes the first layer's valence edge less the second's.", "barriers_eV": {"HSE06": {"electrons": -0.56, "holes": 0.592}, "HSE06 with spin–orbit coupling": {"electrons": -0.56, "holes": 0.674}}, "alignment_as_calculated": "of type II, with electrons in the second layer and holes in the first, whose edges lie 0.13 eV apart (within the method's error of touching)", "first_layer": {"material": "Ge", "cell": "four atoms", "unstrained_a_by_Vegards_law_A": 5.65, "mean_strain_in_plane_percent": -1.58, "strain_along_growth_axis_percent": 1.2, "mean_tensile_stress_in_plane_GPa": -2.4, "mean_bond_lengths_A": {"Ge–Ge": 2.431}, "band_gap_eV": {"HSE06": 0.788, "HSE06 with spin–orbit coupling": 0.691}, "HSE06_valleys_above_conduction_edge_eV": {"L": [0.0, 0.0, 0.0, 0.0], "Δ": [0.06, 0.06, 0.34], "Γ": [0.23], "X": [0.28, 0.28, 0.52]}, "r2SCAN_splitting_of_top_two_valence_bands_eV": 0.11, "structure_before_relaxing": {"cell_A": [[3.932, 0.0, 0.0], [0.0, 3.932, 0.0], [0.0, 0.0, 5.735]], "symbols": ["Ge", "Ge", "Ge", "Ge"], "positions_A": [[0.0, 0.0, 0.717], [1.966, 0.0, 2.151], [1.966, 1.966, 3.584], [0.0, 1.966, 5.018]]}, "structure_after_relaxing": {"cell_A": [[3.932, 0.0, 0.0], [0.0, 3.932, 0.0], [0.0, 0.0, 5.718]], "symbols": ["Ge", "Ge", "Ge", "Ge"], "positions_A": [[-0.0, 0.0, 0.715], [1.966, -0.0, 2.144], [1.966, 1.966, 3.574], [0.0, 1.966, 5.003]]}}, "second_layer": {"material": "Si0.9375Sn0.0625", "cell": "one special quasirandom structure of 32 atoms", "unstrained_a_by_Vegards_law_A": 5.5, "mean_strain_in_plane_percent": 1.11, "strain_along_growth_axis_percent": -0.9, "mean_tensile_stress_in_plane_GPa": 1.9, "mean_bond_lengths_A": {"Si–Si": 2.373, "Si–Sn": 2.535}, "band_gap_eV": {"HSE06": 0.819, "HSE06 with spin–orbit coupling": 0.804}, "HSE06_valleys_above_conduction_edge_eV": {"Δ": [0.22, 0.22, 0.0], "X": [0.35, 0.32, 0.14], "L": [0.97, 0.99, 0.99, 0.97], "Γ": [2.09]}, "splitting_of_top_two_valence_bands_from_its_parents_under_this_strain_eV": 0.117, "small_cells_own_highest_level_above_the_valence_edge_eV": -0.017, "structure_before_relaxing": {"cell_A": [[7.864, 0.0, 0.0], [0.0, 7.864, 0.0], [0.0, 0.0, 10.887]], "symbols": ["Si", "Si", "Si", "Si", "Si", "Si", "Si", "Si", "Si", "Si", "Si", "Si", "Si", "Si", "Si", "Si", "Si", "Si", "Si", "Si", "Si", "Sn", "Si", "Si", "Si", "Si", "Si", "Si", "Si", "Si", "Si", "Sn"], "positions_A": [[0.0, 0.0, 0.68], [1.966, 0.0, 2.041], [1.966, 1.966, 3.402], [0.0, 1.966, 4.763], [0.0, 0.0, 6.124], [1.966, 0.0, 7.484], [1.966, 1.966, 8.845], [0.0, 1.966, 10.206], [0.0, 3.932, 0.68], [1.966, 3.932, 2.041], [1.966, 5.898, 3.402], [0.0, 5.898, 4.763], [0.0, 3.932, 6.124], [1.966, 3.932, 7.484], [1.966, 5.898, 8.845], [0.0, 5.898, 10.206], [3.932, 0.0, 0.68], [5.898, 0.0, 2.041], [5.898, 1.966, 3.402], [3.932, 1.966, 4.763], [3.932, 0.0, 6.124], [5.898, 0.0, 7.484], [5.898, 1.966, 8.845], [3.932, 1.966, 10.206], [3.932, 3.932, 0.68], [5.898, 3.932, 2.041], [5.898, 5.898, 3.402], [3.932, 5.898, 4.763], [3.932, 3.932, 6.124], [5.898, 3.932, 7.484], [5.898, 5.898, 8.845], [3.932, 5.898, 10.206]]}, "structure_after_relaxing": {"cell_A": [[7.864, 0.0, 0.0], [0.0, 7.864, 0.0], [0.0, 0.0, 10.901]], "symbols": ["Si", "Si", "Si", "Si", "Si", "Si", "Si", "Si", "Si", "Si", "Si", "Si", "Si", "Si", "Si", "Si", "Si", "Si", "Si", "Si", "Si", "Sn", "Si", "Si", "Si", "Si", "Si", "Si", "Si", "Si", "Si", "Sn"], "positions_A": [[0.001, 0.003, 0.68], [1.951, 0.021, 2.068], [1.947, 1.985, 3.406], [0.018, 1.981, 4.74], [0.111, 0.015, 6.006], [1.942, 0.02, 7.459], [1.96, 1.972, 8.857], [0.016, 1.986, 10.248], [0.023, 3.929, 0.709], [1.951, 3.914, 2.073], [1.967, 5.88, 3.38], [0.018, 5.879, 4.737], [0.003, 3.909, 6.104], [1.946, 3.916, 7.465], [1.851, 5.899, 8.754], [0.027, 5.877, 10.243], [3.934, 0.117, 0.776], [5.916, 0.02, 2.071], [5.916, 1.966, 3.433], [3.912, 1.982, 4.745], [3.815, -0.002, 6.037], [5.913, 0.019, 7.471], [5.897, 2.081, 8.96], [3.912, 1.991, 10.254], [3.917, 3.821, 0.807], [5.918, 3.914, 2.076], [5.896, 5.9, 3.406], [3.912, 5.881, 4.742], [3.929, 3.932, 6.133], [5.919, 3.906, 7.47], [6.023, 5.774, 8.857], [3.914, 5.884, 10.242]]}}, "superlattice_before_relaxing": {"cell_A": [[7.864, 0.0, 0.0], [0.0, 7.864, 0.0], [0.0, 0.0, 33.505]], "symbols": ["Ge", "Ge", "Ge", "Ge", "Ge", "Ge", "Ge", "Ge", "Ge", "Ge", "Ge", "Ge", "Ge", "Ge", "Ge", "Ge", "Ge", "Ge", "Ge", "Ge", "Ge", "Ge", "Ge", "Ge", "Ge", "Ge", "Ge", "Ge", "Ge", "Ge", "Ge", "Ge", "Ge", "Ge", "Ge", "Ge", "Ge", "Ge", "Ge", "Ge", "Ge", "Ge", "Ge", "Ge", "Ge", "Ge", "Ge", "Ge", "Si", "Si", "Si", "Si", "Si", "Si", "Si", "Si", "Si", "Si", "Si", "Si", "Si", "Si", "Si", "Si", "Si", "Si", "Si", "Si", "Si", "Sn", "Si", "Si", "Si", "Si", "Si", "Si", "Si", "Si", "Si", "Sn", "Si", "Si", "Si", "Si", "Si", "Si", "Si", "Si", "Si", "Si", "Si", "Si", "Si", "Si", "Si", "Si"], "positions_A": [[0.0, 0.0, 0.715], [1.966, 0.0, 2.144], [1.966, 1.966, 3.574], [0.0, 1.966, 5.003], [0.0, 0.0, 6.433], [1.966, 0.0, 7.862], [1.966, 1.966, 9.292], [0.0, 1.966, 10.721], [0.0, 0.0, 12.151], [1.966, 0.0, 13.58], [1.966, 1.966, 15.01], [0.0, 1.966, 16.439], [0.0, 3.932, 0.715], [1.966, 3.932, 2.144], [1.966, 5.898, 3.574], [0.0, 5.898, 5.003], [0.0, 3.932, 6.433], [1.966, 3.932, 7.862], [1.966, 5.898, 9.292], [0.0, 5.898, 10.721], [0.0, 3.932, 12.151], [1.966, 3.932, 13.58], [1.966, 5.898, 15.01], [0.0, 5.898, 16.439], [3.932, 0.0, 0.715], [5.898, 0.0, 2.144], [5.898, 1.966, 3.574], [3.932, 1.966, 5.003], [3.932, 0.0, 6.433], [5.898, 0.0, 7.862], [5.898, 1.966, 9.292], [3.932, 1.966, 10.721], [3.932, 0.0, 12.151], [5.898, 0.0, 13.58], [5.898, 1.966, 15.01], [3.932, 1.966, 16.439], [3.932, 3.932, 0.715], [5.898, 3.932, 2.144], [5.898, 5.898, 3.574], [3.932, 5.898, 5.003], [3.932, 3.932, 6.433], [5.898, 3.932, 7.862], [5.898, 5.898, 9.292], [3.932, 5.898, 10.721], [3.932, 3.932, 12.151], [5.898, 3.932, 13.58], [5.898, 5.898, 15.01], [3.932, 5.898, 16.439], [0.001, 0.003, 17.834], [1.951, 0.021, 19.222], [1.947, 1.985, 20.561], [0.018, 1.981, 21.894], [0.111, 0.015, 23.16], [1.942, 0.02, 24.613], [1.96, 1.972, 26.011], [0.016, 1.986, 27.403], [0.023, 3.929, 17.863], [1.951, 3.914, 19.227], [1.967, 5.88, 20.534], [0.018, 5.879, 21.891], [0.003, 3.909, 23.258], [1.946, 3.916, 24.619], [1.851, 5.899, 25.908], [0.027, 5.877, 27.397], [3.934, 0.117, 17.93], [5.916, 0.02, 19.225], [5.916, 1.966, 20.587], [3.912, 1.982, 21.899], [3.815, 7.863, 23.191], [5.913, 0.019, 24.625], [5.897, 2.081, 26.114], [3.912, 1.991, 27.409], [3.917, 3.821, 17.961], [5.918, 3.914, 19.23], [5.896, 5.9, 20.561], [3.912, 5.881, 21.896], [3.929, 3.932, 23.287], [5.919, 3.906, 24.624], [6.023, 5.774, 26.011], [3.914, 5.884, 27.396], [0.001, 0.003, 28.735], [1.951, 0.021, 30.123], [1.947, 1.985, 31.461], [0.018, 1.981, 32.794], [0.023, 3.929, 28.764], [1.951, 3.914, 30.128], [1.967, 5.88, 31.434], [0.018, 5.879, 32.792], [3.934, 0.117, 28.83], [5.916, 0.02, 30.125], [5.916, 1.966, 31.488], [3.912, 1.982, 32.8], [3.917, 3.821, 28.862], [5.918, 3.914, 30.13], [5.896, 5.9, 31.461], [3.912, 5.881, 32.797]]}, "superlattice_after_relaxing": {"cell_A": [[7.864, 0.0, 0.0], [0.0, 7.864, 0.0], [0.0, 0.0, 33.505]], "symbols": ["Ge", "Ge", "Ge", "Ge", "Ge", "Ge", "Ge", "Ge", "Ge", "Ge", "Ge", "Ge", "Ge", "Ge", "Ge", "Ge", "Ge", "Ge", "Ge", "Ge", "Ge", "Ge", "Ge", "Ge", "Ge", "Ge", "Ge", "Ge", "Ge", "Ge", "Ge", "Ge", "Ge", "Ge", "Ge", "Ge", "Ge", "Ge", "Ge", "Ge", "Ge", "Ge", "Ge", "Ge", "Ge", "Ge", "Ge", "Ge", "Si", "Si", "Si", "Si", "Si", "Si", "Si", "Si", "Si", "Si", "Si", "Si", "Si", "Si", "Si", "Si", "Si", "Si", "Si", "Si", "Si", "Sn", "Si", "Si", "Si", "Si", "Si", "Si", "Si", "Si", "Si", "Sn", "Si", "Si", "Si", "Si", "Si", "Si", "Si", "Si", "Si", "Si", "Si", "Si", "Si", "Si", "Si", "Si"], "positions_A": [[-0.005, -0.013, 0.692], [1.973, -0.005, 2.115], [1.969, 1.968, 3.544], [0.002, 1.968, 4.984], [0.001, 0.002, 6.424], [1.966, 0.002, 7.865], [1.966, 1.967, 9.303], [0.001, 1.967, 10.741], [0.003, 0.0, 12.176], [1.965, 0.0, 13.619], [1.964, 1.964, 15.061], [-0.007, 1.96, 16.5], [-0.0, 3.948, 0.679], [1.973, 3.94, 2.111], [1.974, 5.898, 3.556], [0.002, 5.898, 4.988], [0.001, 3.932, 6.426], [1.966, 3.931, 7.865], [1.966, 5.898, 9.301], [0.001, 5.897, 10.741], [0.001, 3.931, 12.18], [1.965, 3.931, 13.623], [1.963, 5.899, 15.057], [-0.007, 5.902, 16.496], [3.94, -0.001, 0.669], [5.894, -0.006, 2.126], [5.898, 1.97, 3.548], [3.932, 1.968, 4.987], [3.933, 0.004, 6.429], [5.9, 0.002, 7.866], [5.899, 1.967, 9.305], [3.931, 1.967, 10.741], [3.929, -0.0, 12.177], [5.899, 0.0, 13.607], [5.899, 1.959, 15.049], [3.938, 1.959, 16.495], [3.935, 3.936, 0.658], [5.894, 3.94, 2.114], [5.893, 5.896, 3.561], [3.932, 5.898, 5.0], [3.932, 3.93, 6.431], [5.9, 3.931, 7.866], [5.899, 5.898, 9.303], [3.931, 5.897, 10.741], [3.931, 3.932, 12.182], [5.899, 3.931, 13.618], [5.9, 5.904, 15.044], [3.938, 5.903, 16.486], [-0.003, -0.003, 17.892], [1.971, -0.007, 19.218], [1.978, 1.996, 20.509], [0.022, 1.987, 21.835], [0.113, 0.028, 23.134], [1.936, 0.025, 24.602], [1.959, 1.973, 26.005], [0.021, 1.991, 27.4], [-0.014, 3.933, 17.871], [1.971, 3.936, 19.162], [1.967, 5.865, 20.532], [0.021, 5.874, 21.892], [0.004, 3.897, 23.24], [1.942, 3.911, 24.611], [1.848, 5.899, 25.895], [0.032, 5.874, 27.393], [3.934, -0.007, 17.882], [5.892, -0.006, 19.227], [5.884, 1.966, 20.557], [3.907, 1.986, 21.895], [3.811, 7.864, 23.186], [5.917, 0.023, 24.617], [5.898, 2.084, 26.116], [3.907, 1.996, 27.408], [3.944, 3.937, 17.86], [5.891, 3.936, 19.221], [5.894, 5.896, 20.579], [3.907, 5.875, 21.902], [3.928, 3.929, 23.288], [5.923, 3.9, 24.618], [6.025, 5.771, 26.005], [3.909, 5.88, 27.394], [0.004, 0.005, 28.722], [1.947, 0.026, 30.115], [1.936, 1.954, 31.503], [-0.004, 1.961, 32.844], [0.036, 3.929, 28.77], [1.945, 3.91, 30.176], [1.966, 5.913, 31.454], [-0.004, 5.906, 32.783], [3.933, 0.122, 28.824], [5.922, 0.026, 30.109], [5.932, 1.966, 31.48], [3.939, 1.961, 32.786], [3.904, 3.819, 28.876], [5.923, 3.911, 30.118], [5.901, 5.903, 31.432], [3.938, 5.906, 32.778]]}, "run_times": ["r²SCAN+rVV10 relaxation of a strained layer in VASP, 2 runs (4 to 32 atoms): 125 to 980 s each on 16 vCPUs (AMD EPYC, Intel Xeon).", "r²SCAN and HSE06 levels of a strained layer in VASP, 2 runs (4 to 32 atoms): 149 to 412 s each on 16 vCPUs (Intel Xeon).", "r²SCAN levels of a strained layer, without and with spin–orbit coupling, in VASP, 2 runs (4 to 32 atoms): 67 to 238 s each on 16 vCPUs (AMD EPYC).", "r²SCAN relaxation of the superlattice in VASP (96 atoms): 1,147 s on 60 vCPUs (AMD EPYC)."]}